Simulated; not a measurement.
{"formula": "CsZnUTe3", "space_group": "Cmcm", "property": "orbital make-up of the electronic states", "method": {"name": "r²SCAN+rVV10, with Löwdin's projections of the states", "program": "our DFT code", "known_error": "In our tests on 61 crystals, our DFT code and VASP agreed within 0.05 eV on a centre and 1 point on a share nine times in ten, but another choice of orbitals often changes a share by 10 to 60% of itself, and typically moves a centre by 0.1 eV, or by 0.3 for an early metal's d and 0.7 for a metal's p."}, "notes": ["Our DFT code projects the states on free atoms' orbitals, made orthogonal by Löwdin's method, and our own script averages over energy, so counts and shares are approximate.", "A shell's centre is the mean energy of the middle 80% of its filled states, over all its element's atoms, and its marks are the means around their 10% and 90% points. Its count includes its share of the bonds, so a formally empty shell has one too.", "In our tests against measurement (in arXiv:1505.05245 and arXiv:2007.11150), r²SCAN put the d states of Zn and Cd 1.6 to 3.2 eV too high.", "Energies are from the valence-band top, and states are counted down to −12 eV, or −17 for Cs 5p, Zn 3d, U 6d, Te 5s and Te 5p. A shell may have gaps between its marks, so its centre is a mean and needn't be a level. Weight in a distant band can pull a mark far out, and the centre too.", "In reality the 5f states of U are much changed by spin–orbit coupling and by correlation, which are left out, so their figures are only a rough guide.", "The shares of the highest filled and the lowest empty state are means over any states that are degenerate with them. Those within 0.3 eV can differ, since a flatter band nearby can outweigh that state.", "The rest of the states lies in shells that aren't named, such as most elements' outer s, or in no orbital, as between the atoms. Most metals' empty p shells aren't projected on, so their neighbours' counts and shares take in part of that weight.", "The empty d shell of Cs isn't projected on, so the other atoms' shares take in part of that weight.", "The d shell of U is wide enough to take in part of the neighbours' states, so its weight in the filled states can be too high.", "These states are calculated without spin–orbit coupling, which would split Cs 5p and Te 5p, and could mix or swap the make-up of the band edges.", "The remaining notes are on the crystal's structure and ground state.", "A partly filled 5f shell has several states in r²SCAN, and a calculation can end in one that is up to 0.1 eV per atom above the lowest, with another gap and another ranking of the magnetic orders.", "The ground state's moments on uranium are the spins alone, without the orbital moments that spin–orbit coupling brings. The real moments on uranium, and their order, may be quite different, or they may vanish.", "The ground state's two gaps alone don't show whether spin–orbit coupling has inverted the bands.", "With spin–orbit coupling a gap in r²SCAN+rVV10 is usually too narrow, unless the bands are inverted, so it needn't be nearer the real one than the gap without.", "r²SCAN+rVV10 can choose the wrong magnetic order, or give one to a crystal that really has none."], "caution": "The crystal's structure or ground state is in some doubt; see the notes after the results.", "structure": {"cell": {"a": 4.474, "b": 16.673, "c": 11.96}, "sites": [["Cs", "4c", 0, 0.2579, 0.25], ["Zn", "4c", 0, 0.5413, 0.25], ["U", "4a", 0, 0, 0], ["Te", "4c", 0, 0.9427, 0.25], ["Te", "8f", 0, 0.3734, 0.5639]], "relaxed_in": "r²SCAN+rVV10", "starting_structure": "a calculated one from the Open Quantum Materials Database"}, "values": {"filled_shells": {"Cs 5p": {"electrons_per_atom": 6.0, "centre_eV": -9.73, "lower_mark_eV": -9.9, "upper_mark_eV": -9.6}, "Zn 3d": {"electrons_per_atom": 10.0, "centre_eV": -8.18, "lower_mark_eV": -8.3, "upper_mark_eV": -8.1}, "U 6d": {"electrons_per_atom": 2.1, "centre_eV": null, "lower_mark_eV": null, "upper_mark_eV": -2.4}, "U 5f": {"electrons_per_atom": 3.3, "centre_eV": -0.32, "lower_mark_eV": -1.7, "upper_mark_eV": -0.2}, "Te 5s": {"electrons_per_atom": 1.7, "centre_eV": -11.72, "lower_mark_eV": -12.3, "upper_mark_eV": -9.6}, "Te 5p": {"electrons_per_atom": 4.7, "centre_eV": -3.07, "lower_mark_eV": -4.9, "upper_mark_eV": -2.0}}, "shares_within_0.3_eV_of_the_valence_band_top_percent": {"U 5f": 94, "Te 5p": 3, "U 6d": 2, "the rest": 1}, "shares_within_0.3_eV_of_the_conduction_band_bottom_percent": {"U 6d": 55, "Te 5p": 12, "U 5f": 9, "Te 5s": 1, "the rest": 23}, "shares_of_the_highest_filled_state_percent": {"U 5f": 92, "Te 5p": 7}, "shares_of_the_lowest_empty_state_percent": {"U 6d": 68, "Te 5p": 9, "the rest": 23}, "other_spins_edge_below_the_valence_band_top_eV": 1.51, "other_spins_edge_above_the_conduction_band_bottom_eV": 0.27, "top_and_bottom_have_opposite_spins": false}, "ground_state": {"method": "r²SCAN+rVV10", "program": "our DFT code", "energy_above_hull_meV_per_atom": 0, "magnetic_order": "ferromagnetic", "kind_of_order_is_decided_in_this_method": false}, "notes_on_the_results": {"notes": ["Part of U 6d lies far down, among the s bands, which pull its lower mark down to −11.6 eV, and can pull its centre too, which comes out at −4.33 eV, so neither is given as a value.", "The highest energy at which Cs 5p holds most of the states is −9.55 eV, and the next band begins 1.25 eV above that.", "The remaining notes are on the crystal's structure and ground state.", "The magnetic order is undecided, since the lowest states are too close to rank with confidence.", "In r²SCAN+rVV10, a gap as narrow as this crystal's is often half the real one, or less."]}, "run_times": {"this_property": ["Our DFT code, r²SCAN+rVV10 single point with density of states (12 atoms, 147 k-points, 845-point k-mesh for the density of states, spin-polarised): 10 min on 16 vCPUs (Intel Xeon)."]}}